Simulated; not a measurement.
{"formula": "MnSO4", "space_group": "Cmcm", "property": "relaxed structure and ground state", "method": {"name": "vdW-DF-cx", "program": "VASP 6.6.1", "in_general": "The crystal is relaxed with density functional theory in VASP, a plane-wave PAW code, using vdW-DF-cx, a nonlocal van der Waals functional, with spin. DFT starts from a learned potential's guess (PET-MAD or PET-OMat) where that lies near the starting structure, and from the starting structure too where the guess goes far. A few collinear magnetic orders are tried wherever a moment survives, and the relaxation keeps the starting symmetry unless such an order lowers it. All this is at 0 K, for perfectly ordered crystals, without zero-point energy, spin–orbit coupling or a Hubbard U. VASP gives the energies, forces and stresses, and our own optimiser moves the atoms and the cell, with the stress corrected for the finite cutoff.", "caveats": ["This functional's exchange is a GGA's, which makes a magnetic insulator's gap far too narrow, or closes it. In our test rev-vdW-DF2 gave NiCl₂ 1.0 eV, where HSE06 gave 4.2."]}, "notes": ["This functional's exchange is a GGA's, which makes a magnetic insulator's gap far too narrow, or closes it. In our test rev-vdW-DF2 gave NiCl₂ 1.0 eV, where HSE06 gave 4.2."], "structure": {"cell": {"a": 5.318, "b": 8.028, "c": 6.735}, "sites": [["Mn", "4a", 0, 0, 0], ["S", "4c", 0, 0.3546, 0.25], ["O", "8f", 0, 0.2544, 0.0665], ["O", "8g", 0.2309, 0.465, 0.25]], "relaxed_in": "vdW-DF-cx", "starting_structure": "a measured one from the Crystallography Open Database", "before_relaxation": {"space_group": "Cmcm", "cell": {"a": 5.267, "b": 8.046, "c": 6.848}, "sites": [["Mn", "4a", 0, 0, 0], ["S", "4c", 0, 0.35, 0.25], ["O", "8f", 0, 0.25, 0.058], ["O", "8g", 0.25, 0.469, 0.25]]}}, "values": {"volume_Å3_per_atom": 11.98, "density_g_per_cm3": 3.49, "formation_energy_eV_per_atom": -1.472, "band_gap_eV": 2.38, "least_direct_gap_eV": 2.45, "magnetic_order": "antiferromagnetic", "net_spin_moment_μB_per_formula_unit": 0.0, "largest_atomic_spin_moment_μB": 4.11}, "measured": ["Measured at an unlisted temperature: a = 5.267 Å, b = 8.046 Å and c = 6.848 Å (Neues Jahrbuch für Mineralogie. Monatshefte, page 210, 1958; COD 1538523). The relaxed volume is 0.9% smaller. In the measured cell, the relaxed fractional coordinates put every atom within 0.11 Å of its measured place. One S atom's 4 nearest O in the measured crystal lie at a mean of 1.58 Å, and in the relaxed one the same atoms lie at a mean of 1.49 Å. Either the calculation or the measurement may be at fault, since published coordinates are often much less sure than the cell."], "notes_on_the_results": {"notes": ["Relaxed MnSO₄: space group Cmcm, 12 atoms in the primitive cell, 11.98 Å³ per atom, 3.49 g/cm³", "Neighbours: Mn has 6 O (2 at 2.09 and 4 at 2.23 Å) [MnO₆ octahedron, angles 80 to 100°]. S has 4 O (2 at 1.47 and 2 at 1.51 Å). O1 has 1 S at 1.47 Å and 1 Mn at 2.09 Å (S–O–Mn 135°). O2 has 1 S at 1.51 Å and 2 Mn at 2.23 Å. The shortest Mn–Mn distance is 3.37 Å.", "Formation energy: −1.472 eV per atom, from antiferromagnetic fcc Mn (space group Fm-3m, not its usual form), orthorhombic S₈ (space group Fddd) and O₂ molecules.", "Magnetism: antiferromagnetic, with no net moment. Spins are opposed in all of the Mn–Mn pairs at 3.37 Å and in none at 4.81 Å. The spins form alternating (001) layers, 3.4 Å apart. The moments within atomic spheres, whose radii are about 0.4 of each atom's shortest bond and so grow with it, are Mn ±4.11 μB.", "This is the lowest state found from nine collinear starts. On the structure relaxed from parallel spins, rougher runs with fewer k-points give the states these energies in meV per Mn, by the share of Mn–Mn pairs that are opposed: this order (all at 3.38 Å and none at 4.81 Å), −19.2; all at 3.38 Å and half at 4.81 Å, −17.8; half at 3.38 Å and half at 4.81 Å, −14.3; none at 3.38 Å and all at 4.81 Å, −12.3; parallel, 0. With each relaxed and with the full k-points, this state lies 20 meV per Mn below parallel spins. In the rougher runs, another order has nearly this one's energy, and a gap in vdW-DF-cx that is about 0.6 eV narrower. The list leaves out further states, from −11.7 up.", "Band gap (vdW-DF-cx): 2.38 eV, indirect, from the zone-boundary point k = (0.5, 0.5, 0.5) to the zone-boundary point k = (0, 1, 0.5). The least direct gap is 2.45 eV, at the zone-boundary point k = (0, 1, 0.5). Here k is in the reciprocal axes of the conventional cell."]}, "run_times": {"this_calculation": ["VASP, vdW-DF-cx single point, 5 runs (12 atoms, spin-polarised): from 44 s (32 k-points, light settings) to 3.2 min (144 k-points) on 16 vCPUs (AMD EPYC), summing to 7.8 min.", "VASP, vdW-DF-cx single point, 7 runs (24 atoms, 16 k-points, spin-polarised, light settings): 63 s to 2.2 min each on 32 vCPUs (AMD EPYC), summing to 11 min.", "The learned potential PET-OMat, finite-difference Hessian to precondition DFT's relaxation, 2 runs (12 atoms): 8 to 11 s each on 4 vCPUs (AMD EPYC).", "VASP, vdW-DF-cx relaxation, 2 runs (12 atoms, spin-polarised): 3.0 min (45 k-points, 4 steps) and 8.3 min (144 k-points, 3 steps) on 16 vCPUs (AMD EPYC).", "VASP, vdW-DF-cx single point with band energies (12 atoms, 144 k-points, bands at 205 k-points, spin-polarised): 5.4 min on 16 vCPUs (AMD EPYC).", "Together these used 12 vCPU-hours."]}}